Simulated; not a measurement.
{"formula": "LaIr3Si7", "space_group": "R-3c", "property": "Bader charges", "method": {"name": "r²SCAN, with Bader's analysis of the density", "program": "our DFT code", "known_error": "In our tests on over 100 crystals, our DFT code's and VASP's mean charges of an element differed by 0.01 e in the median, and by about 0.3 e at most, in perchlorates, where our DFT code's match a calculation with all the electrons."}, "notes": ["Sites are numbered by element in the order of the structure's list, and are given only where an element's atoms differ by 0.05 e or more.", "A Bader charge is not an oxidation state: in a salt it's usually smaller, and in an alloy it also counts how the atoms share the space.", "Our own script averages the atoms' charges, and gives any maximum of the density on a bond between two like atoms of a non-metal or metalloid to those atoms.", "The values leave out spin–orbit coupling.", "The remaining notes are on the crystal's structure and ground state.", "In an intermetallic compound, boride, carbide or silicide of a transition metal, the gap in r²SCAN can be too wide as well as too narrow."], "values": {"mean_charges_e": {"La": 1.61, "Ir": -1.61, "Si": 0.46}, "charges_of_unlike_sites_e": {"Si1": 0.87, "Si2": 0.39}, "mean_basin_volumes_Å3": {"La": 18.0, "Ir": 21.4, "Si": 13.0}}, "structure": {"cell": {"a": 7.682, "c": 20.334}, "sites": [["La", "6b", 0, 0, 0], ["Ir", "18e", 0.3172, 0, 0.25], ["Si", "6a", 0, 0, 0.25], ["Si", "36f", 0.0111, 0.1991, 0.1382]], "relaxed_in": "r²SCAN", "starting_structure": "a calculated one from the Alexandria database"}, "ground_state": {"method": "r²SCAN", "program": "our DFT code", "energy_above_hull_meV_per_atom": 25, "magnetic_order": "none"}, "run_times": {"this_property": ["Our DFT code, r²SCAN single point with Bader charges (22 atoms, 5×5×5 k-mesh): 74 s on 4 vCPUs (AMD EPYC)."]}}